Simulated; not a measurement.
{"formula": "Bi2CuO4", "space_group": "P4/ncc", "property": "magnetic ground state among collinear orders", "method": {"name": "r²SCAN", "program": "dft", "known_error": "On insulators without a U in our tests, it told rightly whether a magnet has a net moment or is an antiferromagnet in 124 of 135, missed measured ordered moments by 0.4 μB on average, and gave an order to 9 of 22 that really have none."}, "notes": ["The moments are spins alone, and a site's is that within a sphere whose radius is about 0.4 of its atom's shortest bond.", "The values with spin–orbit coupling rest on a further run, with no atom moved and the spins started along c. All the others leave it out."], "caution": "Some of these results are doubtful; see the notes after them.", "values": {"magnetic_order": "antiferromagnetic", "kind_of_order_is_decided_in_this_method": true, "net_moment_μB_per_formula_unit": 0.0, "site_moments_μB": {"Cu": [0.62, -0.62], "O": [0.07, -0.07]}, "with_spin_orbit": {"sizes_of_spin_moments_μB": {"Cu": 0.61}}, "without_it_on_the_same_k_points": {"sizes_of_spin_moments_μB": {"Cu": 0.62}}, "list_of_orders": [{"order": "the ground state's order (spins opposed in none of the Cu–Cu pairs at 2.92 Å, all at 6.08 Å and all at 6.34 Å)", "energy_meV_per_magnetic_atom": -11.4}, {"order": "spins opposed in all of the Cu–Cu pairs at 2.92 Å, none at 6.08 Å and all at 6.34 Å", "energy_meV_per_magnetic_atom": -11.1}, {"order": "spins opposed in half of the Cu–Cu pairs at 2.92 Å, half at 6.08 Å and all at 6.34 Å", "energy_meV_per_magnetic_atom": -10.1}, {"order": "spins opposed in half of the Cu–Cu pairs at 2.92 Å, all at 6.08 Å and half at 6.34 Å", "energy_meV_per_magnetic_atom": -8.4}, {"order": "parallel spins", "energy_meV_per_magnetic_atom": 0}]}, "structure": {"origin_choice": 2, "cell": {"a": 8.497, "c": 5.849}, "sites": [["Bi", "8f", 0.0815, 0.9185, 0.25], ["Cu", "4c", 0.25, 0.25, 0.0772], ["O", "16g", 0.0488, 0.1439, 0.0895]], "relaxed_in": "r²SCAN", "starting_structure": "a measured one from the Crystallography Open Database"}, "measured": ["The measured magnetic order is antiferromagnetic, with spins stacked ferromagnetically along [001], by neutron diffraction, at low temperature (Yamada et al., Journal of the Physical Society of Japan, 1991).", "The measured ordered moment of its Cu atoms is 0.85 μB, by neutron diffraction (Yamada et al., Journal of the Physical Society of Japan, 1991).", "A real order can be non-collinear, or repeat over a longer distance than any of the few arrangements that are calculated.", "An ordered moment that is measured by neutrons includes the orbital part, and in an antiferromagnet is lowered by zero-point fluctuations of the spins, while a calculated one is the spin within a sphere."], "ground_state": {"method": "r²SCAN", "program": "dft", "energy_above_hull_meV_per_atom": 0}, "notes_on_the_results": {"notes": ["By their coarse meshes of k-points, the list's energies can be several meV off.", "Spins are parallel out to 5.85 Å, and opposed in all of the Cu–Cu pairs at 6.08 Å and in all at 6.34 Å. The spins form alternating (100) layers, 4.2 Å apart.", "This is the lowest state found from 13 collinear starts. The list's distances and energies, per Cu, are from rougher runs with fewer k-points, on the structure relaxed from parallel spins. With the full k-points, and relaxed only where that promised a gain, this state lies 11.4 meV per Cu below parallel spins. The list leaves out further states, from −7.2 up.", "Without a U, the gap in r²SCAN of a compound with moments on an open d shell can be several times too narrow."]}}